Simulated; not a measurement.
{"title": "Diffusion of Ge through hexagonal NbN, by N vacancies", "series": ["Ge in conducting nitrides, on a non-metal's site", "Guests in hexagonal NbN, on the N site"], "method": "Plane-wave PAW DFT in our DFT code, in a neutral periodic cell of the ideal crystal, of fixed size, at 0 K, with no zero-point energy or spin–orbit coupling. The learned potential PET-OMat-S 1.0 proposed starting structures, and gives none of the values. r²SCAN relaxed them with quicker settings: a 2×2×2 k-mesh, a smearing of 0.2 eV, coarser grids, larger cores for a host's late metals, and plane waves that fade out around 390 eV. r²SCAN's energies are single points at those structures, on a 6×6×6 mesh (interpolated from a coarser one) with that cutoff at 510 eV and a search for lower electronic and magnetic states, and are extrapolated from a smearing of 0.1 eV to none. PBEsol, RPBE and optB86b-vdW gave single points on the coarse mesh, with spin only where r²SCAN has moments and with those structures stretched to each one's own lattice, and take r²SCAN's correction for the mesh.", "search": "The potential found 7 forms and tried 29 paths between them. r²SCAN then made 7 relaxations, screened the saddles that could matter by single points, and made 7 climbing-image elastic bands, from bent starts. No saddle's vibrations were calculated. The search allows one vacancy, within 5.2 Å of the guest, and at most one host atom on a wrong site, so it leaves out clusters of vacancies. This is diffusion through the perfect lattice, while in a real film grain boundaries are often much faster.", "definitions": "The migration barrier is the highest saddle of the lowest path found on which the guest can travel without end, over the defect's lowest form. The pair has to travel as a whole, so the vacancy must also get round the guest, or leave it and come back. A binding energy is positive where the two attract. The activation energies are the highest saddle over the lone guest on its site, with and without the cost of making the vacancy, and hold at low temperature while few guests are paired. But where a vacancy costs less than the binding energy, most guests on these sites are paired in equilibrium, so the one with equilibrium vacancies counts from the pair, and equals the migration barrier. Clusters aren't allowed for. A guest that prefers another sort of site has to pay that difference too. A removed host atom goes to a reservoir at either of two limits. Each is where the host meets that pure element (body-centred cubic Nb; N₂ gas) or, if that comes first, where the other element's vacancies cost nothing. Each method has its own limits, which are named as in r²SCAN. These are outer bounds, which ignore antisites, the host's other compounds and any that the guest would form. A relaxation volume is by how much the defect would swell the crystal at a fixed shape (which the bulk modulus also assumes), and directions are on the conventional cell's three axes.", "known_errors": "Against measurements, the main method's activation energies with equilibrium vacancies, taken at a pure element's chemical potential or midway between the two and not at these records' narrower limits, were 51% off on average (2.25 eV, and at worst 101% too high, for Mo in MoSi₂) for 10 cases in TiC, ZrC, NbC, NiAl, MoSi₂, TiSi₂, CoSi₂ and TiN, and 9 were too high. That misses our mark for the values. The other functionals erred alike. The cell's size and the search's limits explain a part. The rest, which wasn't tested, is probably that real samples are off stoichiometry, and diffuse by clusters of defects or along boundaries. So diffusion in a real film may be many decades faster. The barrier wasn't checked apart from the other terms. In tests, a final mesh 1.6 times as dense moved 9 barriers by 0.01 eV on average (0.4% of their size, and 0.03 eV at most), and 21 vacancies' formation energies by 0.03 eV on average (1.4% of their size, and 0.13 eV at most). Cells of twice the size moved 14 barriers by 0.09 eV on average (3.0% of their size, and 0.39 eV at most), and 12 vacancies' formation energies by 0.07 eV on average (2.3% of their size, and 0.29 eV at most). VASP in our DFT code's place moved 7 barriers by 0.01 eV on average (0.3% of their size, and 0.02 eV at most), and 4 vacancies' formation energies by 0.01 eV on average (0.3% of their size, and 0.02 eV at most). The search can miss a lower path or form. Of 53 routes that a test searched again, twice as hard and with other potentials, 4 ended with a saddle or a resting form over 0.1 eV lower, and 2 with one that much higher, by up to 23% of the barrier. Binding energies are less sure in proportion. The denser mesh moved 7 of them by 0.03 eV on average (9% of their size, and 0.06 eV at most), and the larger cells moved 10 by 0.04 eV (10%, and 0.14 eV at most).", "doubts": ["Some of these results are doubtful; see the notes after them."], "host": {"name": "hexagonal NbN", "structure": "WC type", "space_group": "P-6m2 (187)", "r²SCAN lattice constants, Å": [2.953, 2.953, 2.876], "r²SCAN bulk modulus, GPa": 332, "supercell": "128 sites, at least 11.5 Å from their images", "formation energy, eV per atom": {"r²SCAN": -1.33, "PBEsol": -1.33, "RPBE": -0.95, "optB86b-vdW": -1.34}, "r²SCAN mean Bader charges, e": {"Nb": 1.59, "N": -1.59}, "r²SCAN chemical potentials, in eV from the pure elements'": {"Nb-rich": {"Nb": 0.0, "N": -2.66}, "N-rich": {"Nb": -2.66, "N": 0.0}}}, "values": {"migration barrier, eV": {"r²SCAN": 4.05, "PBEsol": 3.55, "RPBE": 3.51, "optB86b-vdW": 3.62}, "vacancy's formation energy, eV": {"against pure N": {"r²SCAN": 4.62, "PBEsol": 4.64, "RPBE": 3.73, "optB86b-vdW": 4.63}, "Nb-rich": {"r²SCAN": 1.96, "PBEsol": 1.97, "RPBE": 1.82, "optB86b-vdW": 1.96}, "N-rich": {"r²SCAN": 4.62, "PBEsol": 4.64, "RPBE": 3.73, "optB86b-vdW": 4.63}}, "activation energy with equilibrium vacancies, eV": {"Nb-rich": {"r²SCAN": 5.62, "PBEsol": 5.18, "RPBE": 4.99, "optB86b-vdW": 5.23}, "N-rich": {"r²SCAN": 8.28, "PBEsol": 7.84, "RPBE": 6.9, "optB86b-vdW": 7.9}}, "binding energy of the lowest pair, eV": {"r²SCAN": 0.39, "PBEsol": 0.34, "RPBE": 0.34, "optB86b-vdW": 0.34}, "activation energy at a fixed concentration of vacancies, eV": {"r²SCAN": 3.66, "PBEsol": 3.21, "RPBE": 3.17, "optB86b-vdW": 3.27}, "r²SCAN binding energy of a pair 5.11 Å apart, partly with the quicker settings, eV": 0.14, "the path's highest hop that moves the guest": {"in which": "the guest moves 2.82 Å", "its top over the lowest pair, eV": {"r²SCAN": 3.03, "PBEsol": 2.92, "RPBE": 2.79, "optB86b-vdW": 2.9}}, "directions": "That barrier is for travel within the (0 0 1) plane or any equivalent. A vacancy that goes further than 5.2 Å from the guest wasn't tried, and might open more directions at that barrier.", "migration barrier in all three dimensions (an upper bound), eV": {"r²SCAN": 5.81, "PBEsol": 5.73, "RPBE": 5.32, "optB86b-vdW": 5.65}, "agreement": "r²SCAN, PBEsol, RPBE and optB86b-vdW put the migration barrier from 3.51 to 4.05 eV, a spread of 13% of r²SCAN's value."}, "rates": {"about": "Each is log₁₀ of a rate in s⁻¹, as ν exp(−E/kT) with that functional's energy. ν is 12 THz, the frequency in a sine-shaped well of the limiting hop's r²SCAN height, length and mass. That leaves out the entropy and the number of equivalent hops, which can add two or more decades, and an error of 0.1 eV is 0.75 decades at 400 °C.", "one pair's passages over the highest saddle": {"100 °C": {"r²SCAN": -41.6, "PBEsol": -34.8, "RPBE": -34.3, "optB86b-vdW": -35.8}, "400 °C": {"r²SCAN": -17.2, "PBEsol": -13.5, "RPBE": -13.2, "optB86b-vdW": -14.0}, "800 °C": {"r²SCAN": -5.9, "PBEsol": -3.6, "RPBE": -3.4, "optB86b-vdW": -3.9}}}, "the lowest form, in r²SCAN": {"form": "The guest is on a site of N, 0.07 Å from its centre. Empty site: N (2.9 Å from the guest).", "guest's nearest atoms' distances, Å": {"Nb": [2.36, 2.36, 2.38, 2.38, 2.39, 2.39], "N": [2.93, 2.93, 2.95, 2.97, 3.01, 3.03, 3.05]}, "guest's Bader charge, e": -0.93, "guest's Bader volume, Å³": 14.7, "guest's moment, μB": 0.0, "relaxation volume, Å³": 13.5, "atoms around the guest (x y z from it, Å)": "Nb 1.52 0.92 1.56; Nb 1.52 0.92 -1.56; Nb -0.06 -1.83 1.52; Nb -0.06 -1.83 -1.52; Nb -1.63 0.89 1.51; Nb -1.63 0.89 -1.51; N -0.06 -0.01 2.93; N -0.06 -0.01 -2.93; N 1.46 2.56 0.00; N 1.42 -2.61 0.00; N -1.57 2.57 0.00; N -1.54 -2.61 0.00; N -3.05 0.01 0.00"}, "the highest saddle, in r²SCAN": {"on a hop in which": "an atom of N moves 3.01 Å", "that atom's nearest atoms' distances, Å": {"Nb": [2.06, 2.06, 2.26, 2.26, 2.62, 2.62], "Ge": [2.13]}, "guest's nearest atoms' distances, Å": {"N": [2.13], "Nb": [2.33, 2.33, 2.4, 2.4, 2.42, 2.42]}, "guest's Bader charge, e": -0.57, "guest's Bader volume, Å³": 13.1, "guest's moment, μB": 0.02, "relaxation volume, Å³": 14.8, "atoms around the guest (x y z from it, Å)": "N 1.67 -1.32 0.00; Nb -1.53 0.85 -1.54; Nb -1.53 0.85 1.54; Nb 1.67 0.82 1.52; Nb 1.67 0.82 -1.52; Nb 0.08 -1.89 -1.50; Nb 0.08 -1.89 1.50; N -1.45 2.51 0.00; N -2.93 -0.05 0.00; N 0.07 -0.08 -2.94; N 0.07 -0.08 2.94; N 1.59 2.48 0.00; N -1.39 -2.66 0.00"}, "path": {"about": "Energies here are r²SCAN's with the quicker settings, over form A, which is the lowest with the final ones. These hops can be repeated without end, and each round advances the guest by 2.56 Å along [2 1 0] on average.", "forms": {"A": {"energy, eV": 0.0, "form": "The guest is on a site of N, 0.07 Å from its centre. Empty site: N (2.9 Å from the guest)."}}, "hops": [{"from": "A", "to": "A", "in which": "an atom of N moves 3.01 Å", "top, eV": 3.99}, {"from": "A", "to": "A", "in which": "an atom of N moves 2.93 Å", "top, eV": 3.71}, {"from": "A", "to": "A", "in which": "the guest moves 2.82 Å", "top, eV": 2.99}]}, "notes_on_the_results": {"doubts": ["The final run for another saddle fell 0.13 eV into another electronic or magnetic state, and the atoms weren't relaxed again."]}, "run_times": ["r²SCAN relaxation of the perfect supercell, in our DFT code (128 atoms): 78 s on 16 vCPUs (AMD EPYC).", "r²SCAN single points at the full cutoff, on the fine mesh with a search for lower electronic states, and on the coarse mesh, in our DFT code, 2 runs (127 to 128 atoms): 504 to 542 s each on 16 vCPUs (AMD EPYC).", "single points in PBEsol, RPBE, optB86b-vdW, in our DFT code, 2 runs (127 to 128 atoms): 111 to 119 s each on 8 vCPUs (AMD EPYC).", "relaxations of a reference crystal or molecule in each functional, in our DFT code, 8 runs (1 to 8 atoms): 7 to 21 s each on 8 vCPUs (AMD EPYC).", "a search for forms and paths with the learned potential PET-OMat-S 1.0, which only proposes structures (127 atoms): 279 s on 8 vCPUs (AMD EPYC).", "a stretch of the search for the lowest path, which is many r²SCAN relaxations and elastic bands, in our DFT code (127 atoms): 121 s on one H100.", "r²SCAN single points at the full cutoff, on the fine mesh with a search for lower electronic states, and on the coarse mesh, in our DFT code, 9 runs (127 to 128 atoms): 31 to 104 s each on one H100.", "single points in PBEsol, RPBE, optB86b-vdW, in our DFT code, 2 runs (127 to 128 atoms): 10 to 135 s each on one H100.", "a search for single sites' forms with the learned potential PET-OMat-S 1.0, which only proposes structures, 2 runs (127 to 128 atoms): 118 to 200 s each on 4 vCPUs (AMD EPYC, Intel Xeon).", "r²SCAN relaxations of one site, in our DFT code, 2 runs (127 to 128 atoms): 66 to 107 s each on 8 vCPUs (AMD EPYC, AMD EPYC 9755)."]}